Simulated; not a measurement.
{"formula": "ZnPtF5", "space_group": "C2/c", "property": "relaxed structure and formation energy", "method": {"name": "r²SCAN", "program": "our DFT code", "known_error": "On oxides and halides in our tests, it missed measured formation enthalpies by 0.07 eV per atom and volumes by 1% on average. Its competing phases and elements may have used any of our builds. Put on one zero, their energies agreed within 0.13 meV per atom in nine of ten, but about one magnetic run in fifty ended in another state."}, "notes": ["The values with spin–orbit coupling rest on a further run, with no atom moved and the spins started along c. All the others leave it out. In our tests on six compounds, our DFT code and VASP differed by 0.01 eV per atom on average in the coupling's effect on the formation energy.", "The hull is built from a list of measured and predicted phases of these elements, in the same method. Most of those were relaxed by a learned potential and then loosely by DFT, which in a few left the potential's cell as it was.", "In our tests the cohesive energies of 22 transition metals missed by 0.4 eV per atom on average, and a compound carries its elements' errors in proportion.", "A label such as F1 counts that element's sites, in the structure's order.", "The formation energy is relative to hcp Zn, fcc Pt and F₂ molecules.", "With spin–orbit coupling a gap in r²SCAN is usually too narrow, so it needn't be nearer the real one than the gap without.", "The magnetic orders were compared without spin–orbit coupling, which is strong on Pt, and can change which is lowest.", "r²SCAN can choose the wrong magnetic order, or give one to a crystal that really has none."], "caution": "Some of these results are doubtful; see the notes after them.", "structure": {"cell": {"a": 8.155, "b": 6.484, "c": 8.12, "beta": 112.82}, "sites": [["Zn", "4e", 0, 0.1015, 0.25], ["Pt", "4c", 0.25, 0.25, 0], ["F", "4e", 0, 0.7879, 0.25], ["F", "8f", 0.1172, 0.302, 0.1535], ["F", "8f", 0.1896, 0.0454, 0.4908]], "relaxed_in": "r²SCAN", "before_relaxation": {"source": "a calculated one from the Alexandria database", "space_group": "C2/c", "cell": {"a": 8.294, "b": 6.777, "c": 8.27, "beta": 114}, "sites": [["Zn", "4e", 0, 0.0949, 0.25], ["Pt", "4c", 0.25, 0.25, 0], ["F", "4e", 0, 0.7839, 0.25], ["F", "8f", 0.1153, 0.2876, 0.1506], ["F", "8f", 0.2002, 0.0393, 0.4876]]}}, "values": {"formation_energy_eV_per_atom": -1.822, "energy_above_hull_meV_per_atom": 133, "cohesive_energy_eV_per_atom": 3.47, "band_gap_eV": 1.38, "gap_is_direct": true, "least_direct_gap_eV": 1.38, "density_g_per_cm3": 5.97, "volume_Å3_per_atom": 14.13, "magnetic_order": "antiferromagnetic", "kind_of_order_is_decided_in_this_method": true, "net_moment_μB_per_formula_unit": 0.0, "formation_energy_with_spin_orbit_eV_per_atom": -1.834, "band_gap_with_spin_orbit_eV": 1.2, "dimensions_of_bonding": 3, "is_polar": false, "nearest_neighbours_Å": {"Zn–F": 1.95, "Pt–F": 1.97}, "neighbours": {"Zn": "5 F (2 at 1.95, 2 at 2.00 and 1 at 2.03 Å)", "Pt": "6 F (4 at 1.97 and 2 at 2.26 Å)", "F1": "1 Zn at 2.03 Å and 2 Pt at 2.26 Å", "F2": "1 Zn at 1.95 Å and 1 Pt at 1.97 Å (Zn–F–Pt 128°)", "F3": "1 Pt at 1.97 Å and 1 Zn at 2.00 Å (Pt–F–Zn 107°)"}, "shortest_distances_of_other_pairs_Å": {"Zn–Pt": 3.2}, "lowest_mixture_of_other_formulas": [{"formula": "ZnPtF6", "space_group": "R-3", "share_of_atoms": 0.857, "formation_energy_eV_per_atom": -1.957, "structure_is_from": "the Materials Project"}, {"formula": "ZnF2", "space_group": "P4_2/mnm", "share_of_atoms": 0.107, "formation_energy_eV_per_atom": -2.591, "structure_is_from": "the Materials Project"}, {"formula": "Pt", "share_of_atoms": 0.036}], "energy_above_that_mixture_meV_per_atom": 133}, "notes_on_the_results": {"notes": ["DFT reaches this structure both by itself and after a learned potential has taken the relaxation's first steps. No distortion of lower symmetry was looked for, except any that an order of spins or orbitals brings, so the crystal may be unstable against one.", "Through its 5 F, Zn shares edges with 2 Pt, and corners with 2 Pt. Through its 6 F, Pt shares edges with 2 Zn, and corners with 2 Zn and 2 Pt (Pt–F–Pt 168°).", "Another structure of this formula, one built by analogy with a form of ZnNiF₅, in space group P-1, lies 34 meV per atom below the crystal. That structure has a formation energy of −1.856 eV per atom and 13.2 Å³ per atom, and is listed with 14 atoms in its primitive cell. On its own mesh of k-points, that structure's gap is 1.1 eV in r²SCAN.", "The band gap is direct, at a point near k = (0.75, 0.37, −0.26). The valence bands are as high at the zone-boundary point k = (0.5, 0.5, 0), to within 0.01 eV. The conduction bands are as low at a point near k = (0.21, 0.49, 0.3), to within 0.01 eV. Here k is in the reciprocal axes of the conventional cell.", "Without a U, the gap in r²SCAN of a compound with moments on an open d shell can be several times too narrow."]}, "run_times": {"relaxation_and_ground_state": ["The learned potential PET-MAD, first guess at the structure, which DFT may not use (14 atoms): 11 s on 4 vCPUs (AMD EPYC).", "Our DFT code, r²SCAN single point, 5 runs (14 atoms): from 9 s (120 k-points, light settings) to 13 s (48 k-points, spin-polarised) on 4 vCPUs (AMD EPYC), summing to 57 s.", "Our DFT code, r²SCAN single point, 19 runs (spin-polarised): from 6 s (14 atoms, 120 k-points, light settings) to 27 s (14 atoms, 480 k-points) on 16 vCPUs (AMD EPYC), summing to 5.2 min.", "Our DFT code, r²SCAN relaxation, 6 runs (14 atoms, spin-polarised): from 13 s (75 k-points, 6 steps) to 34 s (192 k-points, 8 steps) on 16 vCPUs (AMD EPYC), summing to 2.1 min.", "Our DFT code, r²SCAN single point with band energies, 6 runs (14 atoms, spin-polarised): from 7 s (36 k-points, bands at 18 k-points) to 25 s (192 k-points, bands at 192 k-points) on 16 vCPUs (AMD EPYC), summing to 1.7 min.", "Our DFT code, r²SCAN+SOC single point with band energies, 2 runs (14 atoms, 36 k-points): 12 s (bands at 18 k-points) and 17 s (with a search for the band edges over many further k-points) on 16 vCPUs (AMD EPYC).", "Together these used 2.6 vCPU-hours."]}}